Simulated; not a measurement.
{"formula": "La2IrAu3Al4", "space_group": "P-4m2", "property": "plasma frequency and Fermi velocity", "method": {"name": "r²SCAN", "program": "The DFT code and BoltzTraP2 26.3.1", "known_error": "In our tests on 28 metals, its plasma frequencies missed the measured ones by 13% in the median and were mostly too high, most of all in the magnets Fe and FeSn, at 1.7 and 2.6 times the measured."}, "notes": ["BoltzTraP2 interpolated the bands from 252 irreducible k-points. The sums over the Fermi surface are at 300 K, without spin–orbit coupling. The plasma frequency is Drude's, unscreened. All electrons are taken to have one mean free path λ, which isn't calculated. Correlations that make electrons heavier are left out."], "structure": {"cell": {"a": 4.388, "c": 10.514}, "sites": [["La", "2g", 0, 0.5, 0.2469], ["Ir", "1a", 0, 0, 0], ["Au", "1b", 0.5, 0.5, 0], ["Au", "2g", 0, 0.5, 0.6341], ["Al", "1c", 0.5, 0.5, 0.5], ["Al", "1d", 0, 0, 0.5], ["Al", "2g", 0, 0.5, 0.8785]], "relaxed_in": "r²SCAN", "starting_structure": "a calculated one from the Alexandria database"}, "values": {"plasma_frequency_eV": 4.06, "rms_fermi_velocity_1e5_m_per_s": 5.07, "resistivity_times_mean_free_path_1e-16_ohm_m2": 15.7, "lowest_plasma_frequency_eV": 2.19, "highest_plasma_frequency_eV": 4.72, "resistivity_times_mean_free_path_along_best_axis_1e-16_ohm_m2": 11.6, "resistivity_times_mean_free_path_along_worst_axis_1e-16_ohm_m2": 55.8}, "ground_state": {"method": "r²SCAN", "program": "dft", "energy_above_hull_meV_per_atom": 45, "magnetic_order": "none"}, "notes_on_the_results": {"notes": ["The plasma frequency is 4.72 eV in the ab plane and 2.19 along c, with a root mean square of 4.06. On their own k-mesh, these sums have 0.50 states per eV and atom at the Fermi level.", "The resistivity times λ is 11.6 × 10⁻¹⁶ Ω m² in the ab plane and 55.8 along c, with a harmonic mean of 15.7."]}, "run_times": {"this_property": ["r²SCAN single point with band energies (10 atoms, 256 k-points, bands at 50 k-points): 22 s on 4 vCPUs (AMD EPYC).", "r²SCAN single point with band energies, 4 runs (10 atoms, 256 k-points): from 12 s (bands at 105 k-points) to 25 s (bands at 320 k-points) on 16 vCPUs (AMD EPYC), summing to 77 s.", "BoltzTraP2, band interpolation and Boltzmann transport, 3 runs (10 atoms, 8 bands): from 4 s (50 irreducible k-points) to 5 s (252 irreducible k-points) on 4 vCPUs (AMD EPYC), summing to 13 s.", "Together these used 23 vCPU-minutes."]}}